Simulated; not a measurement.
{"formula": "Cs8O3Cl2", "space_group": "C2/m", "property": "electric field gradients and quadrupole couplings", "method": {"name": "r²SCAN+rVV10", "program": "dft", "known_error": "In our tests on 74 crystals, 83 quadrupole couplings of various elements lay typically 10% from the measured ones, and within 25% four times in five, though small ones can be far off."}, "notes": ["The gradients are for atoms at rest. Vzz is the tensor's principal value of largest size. A coupling is the size of eQVzz/h, for the isotope's tabulated quadrupole moment Q (Stone, IAEA, INDC(NDS)-0833, 2021). A site's number counts its element's sites in the structure's order.", "The remaining notes are on the crystal's structure and ground state.", "The gap in r²SCAN+rVV10 is typically 20 to 30% too narrow, by our tests."], "caution": "Some of these results are doubtful; see the notes after them.", "structure": {"cell": {"a": 16.107, "b": 8.472, "c": 7.536, "beta": 107.31}, "sites": [["Cs", "4i", 0.1003, 0, 0.401], ["Cs", "4i", 0.3814, 0, 0.5043], ["Cs", "8j", 0.0985, 0.2253, 0.8847], ["O", "2a", 0, 0, 0], ["O", "4h", 0, 0.2604, 0.5], ["Cl", "4i", 0.2702, 0, 0.8295]], "relaxed_in": "r²SCAN+rVV10", "starting_structure": "a guess, made by putting other elements into a known structure and scaling its cell"}, "values": {"sites": {"Cs1": {"Vzz_1e21_V_per_m2": 7.63, "asymmetry": 0.96, "isotope": "133Cs", "quadrupole_coupling_size_MHz": 0.632, "highest_NQR_line_MHz": 0.122}, "Cs2": {"Vzz_1e21_V_per_m2": 15.7, "asymmetry": 0.21, "isotope": "133Cs", "quadrupole_coupling_size_MHz": 1.3, "highest_NQR_line_MHz": 0.277}, "Cs3": {"Vzz_1e21_V_per_m2": 13.7, "asymmetry": 0.29, "isotope": "133Cs", "quadrupole_coupling_size_MHz": 1.14, "highest_NQR_line_MHz": 0.241}, "O1": {"Vzz_1e21_V_per_m2": 1.01, "asymmetry": 0.5, "isotope": "17O", "quadrupole_coupling_size_MHz": 0.628, "highest_NQR_line_MHz": 0.18}, "O2": {"Vzz_1e21_V_per_m2": 0.93, "asymmetry": 0.65, "isotope": "17O", "quadrupole_coupling_size_MHz": 0.577, "highest_NQR_line_MHz": 0.162}, "Cl": {"Vzz_1e21_V_per_m2": 0.39, "asymmetry": 0.32, "Vzz_axis": "at 28° to its shortest bond (to Cs)", "isotope": "35Cl", "quadrupole_coupling_size_MHz": 0.779, "highest_NQR_line_MHz": 0.396}}}, "ground_state": {"method": "r²SCAN+rVV10", "program": "dft", "energy_above_hull_meV_per_atom": 47, "magnetic_order": "none"}, "notes_on_the_results": {"notes": ["By Löwdin's projections, Cl's p orbital along the axis of Vzz holds 1.82 electrons, and the two across it 1.83 each on average. These counts move charge from anions to cations, so they compare only between sites with like neighbours, and to about 0.03 electron. In our tests an imbalance of under 0.2 electron followed the gradient poorly.", "Where the asymmetry is near 1, Vzz's sign and axis say little."]}, "run_times": {"this_property": ["r²SCAN+rVV10 single point with electric field gradients (13 atoms, 84 k-points): 15 s on 16 vCPUs (Intel Xeon).", "r²SCAN+rVV10 single point (13 atoms, 84 k-points): 25 s on 16 vCPUs (Intel Xeon).", "Together these used 11 vCPU-minutes."]}}